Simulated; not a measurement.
{"formula": "VO2", "space_group": "P-1", "property": "Bader charges", "method": {"name": "r²SCAN+U (U = 1 eV on V), with Bader's analysis of the density", "program": "our DFT code", "known_error": "In our tests on over 100 crystals, our DFT code's and VASP's mean charges of an element differed by 0.01 e in the median, and by about 0.3 e at most, in perchlorates, where our DFT code's match a calculation with all the electrons."}, "notes": ["Sites are numbered by element in the order of the structure's list, and are given only where an element's atoms differ by 0.05 e or more.", "A Bader charge is not an oxidation state: in a salt it's usually smaller, and in an alloy it also counts how the atoms share the space.", "Our own script averages the atoms' charges, and gives any maximum of the density on a bond between two like atoms of a non-metal or metalloid to those atoms.", "The remaining notes are on the crystal's structure and ground state.", "r²SCAN+U can choose the wrong magnetic order, or give one to a crystal that really has none.", "A U can give moments to a compound with one d electron that really has none, as it does the metal SrVO₃, and VO₂, whose ions really pair."], "caution": "The crystal's structure or ground state is in some doubt; see the notes after the results.", "values": {"mean_charges_e": {"V": 2.21, "O": -1.11}, "charges_of_unlike_sites_e": {"V1": 2.28, "V2": 2.21, "V3": 2.17}, "mean_basin_volumes_Å3": {"V": 7.1, "O": 13.2}}, "structure": {"cell": {"a": 5.208, "b": 5.362, "c": 7.161, "alpha": 81.48, "beta": 69.97, "gamma": 63.04}, "sites": [["V", "1a", 0, 0, 0], ["V", "2i", 0.2098, 0.5049, 0.6192], ["V", "2i", 0.4094, 0.0164, 0.2268], ["O", "2i", 0.0603, 0.7401, 0.8109], ["O", "2i", 0.1911, 0.1804, 0.777], ["O", "2i", 0.2229, 0.2995, 0.3925], ["O", "2i", 0.3792, 0.7168, 0.4096], ["O", "2i", 0.3921, 0.8261, 0.0184]], "relaxed_in": "r²SCAN+U (U = 1 eV on V)", "starting_structure": "a calculated one from the Alexandria database"}, "ground_state": {"method": "r²SCAN+U", "program": "our DFT code", "energy_above_hull_meV_per_atom": 51, "magnetic_order": "ferromagnetic"}, "notes_on_the_results": {"notes": ["The remaining notes are on the crystal's structure and ground state.", "The crystal lies 51 meV per atom above another structure of this formula, one from our own calculations in space group P2_1/c.", "Another structure of this formula, a measured one (COD 3000344) in space group P2_1/c, lies 42 meV per atom below the crystal."]}, "run_times": {"this_property": ["Our DFT code, r²SCAN+U single point with Bader charges (15 atoms, 256 k-points, spin-polarised): 50 s on 16 vCPUs (AMD EPYC)."]}}